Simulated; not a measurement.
{"formula": "HfTi4Zn", "space_group": "P4/mmm", "property": "optical response and colour of a metal", "method": {"name": "r²SCAN", "program": "dft", "known_error": "In our tests on 21 metals, its reflectance near 633 nm missed the measured one by 4 percentage points in the median, but by 19 to 28 in copper, TiN and AuAl₂, and in an earlier test by 38 in VN."}, "notes": ["The spectrum is that of independent particles, without local fields or spin–orbit coupling. The free electrons' damping isn't calculated, but taken as 0.1 eV. The transitions between bands are smeared by 0.1 eV, and their lifetimes, which would smooth peaks and dips, are left out.", "A reflectance is a flat surface's at normal incidence, and the colour is that of its mirror reflection in daylight. They and ε are means over polarisations. The film is free-standing and has that mean ε, and the sunlight is AM1.5G. The sphere is far smaller than the wavelength, and a value for a range is a mean over photon energy. The dip is the lowest clear local minimum from 390 to 750 nm, and its place is only rough.", "The lowest plasmon is taken as the first energy at which ε₁ rises through zero with an ε₂ under 2, or under 5 if that zero is sharp. The strongest peak of energy loss can lie far higher. Over 8 eV ε₁ often grazes zero, so the plasmon can be many eV wide, and another zero could have counted. Its energy hasn't been tested against measurement."], "values": {"unscreened_plasma_energy_of_free_electrons_eV": 3.83, "least_unscreened_plasma_energy_over_polarisations_eV": 3.24, "polarisation_of_plasmon_and_onset": "across c", "lowest_plasmon_eV": 16.75, "interband_onset_eV": null, "reflectance_percent": {"450 nm": 48, "550 nm": 52, "633 nm": 59, "650 nm": 59}, "permittivity_at_633_nm": {"ε1": -4.9, "ε2": 20}, "dip_in_reflectance": {"wavelength_nm": 420, "reflectance_percent": 47}, "interband_ε2": {"0.5 eV": 69, "0.75 eV": 36, "1 eV": 36, "1.25 eV": 35, "1.5 eV": 29, "2 eV": 19, "3 eV": 15, "5 eV": 6.6}, "plasmonic_quality_−ε1/ε2_at_633_nm": 0.24, "colour_CIELAB": {"L*": 78, "a*": 4, "b*": 5, "C*": 6}, "sunlight_absorbed_by_an_opaque_piece_percent": 41, "daylight_through_a_10_nm_film_percent": 27, "width_of_hyperbolic_range_eV": 0.0, "absorption_of_a_small_sphere_in_water_um2_per_um3": {"400 to 700 nm": 16, "700 to 1350 nm": 4.7}, "mean_interband_ε2_from_800_to_2500_nm": 38}, "structure": {"cell": {"a": 2.997, "c": 11.726}, "sites": [["Hf", "1a", 0, 0, 0], ["Ti", "2g", 0, 0, 0.3506], ["Ti", "2h", 0.5, 0.5, 0.1885], ["Zn", "1d", 0.5, 0.5, 0.5]], "relaxed_in": "r²SCAN", "starting_structure": "a calculated one from the Alexandria database"}, "ground_state": {"method": "r²SCAN", "program": "dft", "energy_above_hull_meV_per_atom": 67, "magnetic_order": "none"}, "notes_on_the_results": {"notes": ["The free electrons' plasma energy is 3.83 eV (4.1 across c and 3.2 along c). The plasmon is given for light polarised across c, where the crystal conducts best. That polarisation's ε₁ first rises through zero at 0.97 eV, but with an ε₂ of 30 that is too damped to count as a plasmon. The lowest zero that is sharp, or has little loss, is the plasmon at 16.75 eV.", "For light polarised across c, the ε₂ of the transitions between bands is already over 1 at 0.3 eV, the lowest energy that is looked at, so no onset is given. A clear window, in which it stays under 1 just above the plasmon, is looked for only where the plasmon lies under 5 eV.", "At 633 nm, depending on the polarisation, it reflects 60% across c and 56% along c, a contrast of 5 points by the unrounded values.", "The absorption of a small sphere of it in water has no strong, clear peak between 0.5 and 5 eV, but rises to 80 μm² per μm³ by 5 eV. The sphere's plasmon needs ε₁ near −3.5 and a small ε₂.", "From 6.48 eV to 7.37 eV, ε₁ is negative for one polarisation and positive for another, and that is the widest of several such stretches. But to count as hyperbolic it has to be larger in size than ε₂ in both, and no such range is 0.05 eV wide. Within that stretch it comes nearest at 6.80 eV, where ε is −1.9 + 5.0i across c and 1.4 + 4.5i along c."]}, "run_times": {"this_property": ["r²SCAN single point with independent-particle optics (6 atoms, 600 k-points, 300-point k-mesh for the optics, 102 bands, k·p interpolation between the k-points): 46 s on 4 vCPUs (AMD EPYC)."]}}